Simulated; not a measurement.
{"formula": "TiP2O6F2", "space_group": "P-3m1", "property": "band gap", "method": {"name": "HSE06, without phonons or spin–orbit coupling, but for the values that name the coupling", "program": "dft", "known_error": "In our tests on 35 oxides of early transition metals to which it gave over 4 eV, HSE06's gap was always wider than the measured one, mostly an edge of absorption, by 1.0 eV on average."}, "structure": {"cell": {"a": 5.239, "c": 5.781}, "sites": [["Ti", "1a", 0, 0, 0], ["P", "2d", "1/3", "2/3", 0.2616], ["O", "6i", 0.173, 0.827, 0.1934], ["F", "2d", "1/3", "2/3", 0.5293]], "relaxed_in": "r²SCAN+rVV10", "starting_structure": "a calculated one, made by putting other elements into a structure from the Materials Project or the Crystallography Open Database and relaxing it with the learned potential PET-OMat"}, "values": {"band_gap_eV": 4.08, "gap_type": "direct", "valence_top_at": "Γ", "conduction_bottom_at": "Γ", "least_direct_gap_eV": 4.08, "band_gap_with_spin_orbit_eV": 4.08}, "ground_state": {"method": "r²SCAN+rVV10", "program": "dft", "energy_above_hull_meV_per_atom": 0, "band_gap_eV": 2.8, "magnetic_order": "none"}, "notes_on_the_results": {"notes": ["Spin–orbit coupling doesn't change the gap in r²SCAN on this structure, and so is taken not to change HSE06's."]}, "run_times": {"this_property": ["HSE06 single point with band energies (11 atoms, 100 k-points, bands at 1 k-point): 44 s on 16 vCPUs (Intel Xeon).", "r²SCAN single point, 2 runs (11 atoms): 4 s (100 k-points) and 8 s (336 k-points) on 4 vCPUs (Intel Xeon).", "r²SCAN single point with band energies, 2 runs (11 atoms, 100 k-points): 5 s (bands at 4 k-points) and 9 s (bands at 78 k-points) on 4 vCPUs (Intel Xeon).", "r²SCAN+SOC single point with band energies (11 atoms, 100 k-points, with a search for the band edges): 25 s on 16 vCPUs (Intel Xeon).", "Together these used 20 vCPU-minutes.", "Of these, the runs added for a study of the band edges with spin–orbit coupling used 8.4 vCPU-minutes."]}}